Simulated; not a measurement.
{"formula": "La(CO3)F", "space_group": "P-62m", "property": "point defect", "of": {"defect": "S on F's site", "site_is_one_of": [["F", "1a", 0, 0, 0], ["F", "2c", "1/3", "2/3", 0]]}, "method": {"name": "r²SCAN supercell at one k-point, searched from several starting structures in PBEsol, corrected for its size, and set against HSE06's band edges", "program": "VASP 6.6.1, with our DFT code for the band edges and the permittivity, and pydefect 0.10.1 for the correction", "known_error": "Twenty-four acceptors' levels were 0.26 eV from measured ones on average, and mostly too deep; formation energies were 0.5 eV off for Schottky and Frenkel pairs, nearly all in halides, and a like calculation of neutral oxygen vacancies was 0.8 eV off."}, "notes": ["Charges from +3 to −1 were calculated, in a supercell of 108 atoms whose images lie 9.8 Å apart. There, at one mean-value k-point, away from Γ, VASP relaxed 16 defect structures with PBEsol, and then, with r²SCAN, the best at each charge that the defect held. A relaxation stops, often at its first step in the second functional, once it is predicted to gain under 4 meV more in the first or 8 meV in the second, and that gain is counted. One that runs out of steps may have up to 50 meV left. The size correction (after Kumagai and Oba) uses a static permittivity of 12.6 to 13.6 by axis.", "The remaining notes are on the crystal's structure and ground state.", "The gap in r²SCAN is typically 20 to 30% too narrow, by our tests."], "caution": "Some of these results are doubtful; see the notes after them.", "structure": {"cell": {"a": 7.254, "c": 4.922}, "sites": [["La", "3f", 0.3271, 0, 0], ["C", "3g", 0.6015, 0, 0.5], ["O", "3g", 0.4231, 0, 0.5], ["O", "6i", 0.6853, 0, 0.2715], ["F", "1a", 0, 0, 0], ["F", "2c", "1/3", "2/3", 0]], "relaxed_in": "r²SCAN", "starting_structure": "a calculated one from the Materials Project"}, "values": {"stable_charges": null, "transition_levels": null, "formation_energy_with_fermi_level_at_valence_band_top_eV": null, "formation_energy_with_fermi_level_in_mid_gap_eV": null}, "ground_state": {"method": "r²SCAN", "program": "our DFT code", "energy_above_hull_meV_per_atom": 0, "magnetic_order": "none"}, "notes_on_the_results": {"notes": ["The band edges are HSE06's, by our DFT code, 6.8 eV apart. Aligned by the mean electrostatic potential, HSE06's valence-band top lies 0.85 eV below r²SCAN's, and its conduction-band bottom 1.06 eV above r²SCAN's, whose gap is 4.93 eV with the supercell's settings. Unless it is said below, a deep level stays put while those edges move, so its depth changes by that edge's shift.", "The defect's levels aren't settled, since at a charge of +1, 0 and −1 the whole cell rearranged. Started from the same rearrangement, the perfect supercell falls by 0.46 eV in PBEsol, so at the search's rough settings the crystal itself isn't stable.", "The study goes on without counting those runs of the defect, so none of the numbers below is settled. That leaves no calculated state at a charge of 0 and −1, though one there may be stable. It may lie far lower, so any formation energy below may be far too high, and any charge beyond those that were calculated is a guess. The perfect crystal itself may gain by the distortion that one of the defect's states sets off. As the Fermi level rises through the gap, the defect's charge goes from +3 to +1, then 0. (+3/+1) lies 1.37 eV above the valence-band top and 5.47 eV below the conduction-band bottom. It takes more than one electron at once, but there the charge +2 lies 0.03 eV higher, so near that a negative U isn't shown. (+1/0) isn't settled: at a charge of 0, a state that holds its electron may be missing. It isn't known whether the defect can turn negative.", "At a charge of +1, it has 1 O at 1.74 Å, where F had 3 La at 2.37 Å and 6 O at 2.65 Å (of which 3 La are now 2.86 to 3.41 Å away and 5 O are now 2.85 to 3.74 Å away), and lies 1.7 Å off the site. At a charge of +3, it has 3 O at 1.66 to 2.72 Å, where F had 3 La at 2.37 Å and 6 O at 2.65 Å (of which 3 La are now 3.09 to 3.45 Å away and 3 O are now 3.65 to 3.94 Å away), and lies 1.9 Å off the site, and 2 O atoms have moved 0.9 to 1.0 Å towards the defect's site.", "Formation energy, not settled: 3.10 eV with the Fermi level in mid-gap (−3.05 eV at the valence-band top and 6.33 eV or less at the conduction-band bottom), under the conditions of growth that favour the defect most, with chemical potentials, counted from the elements at 0 K, of 0.00 eV for S and −4.00 eV for F, in equilibrium with elemental S, solid La₂(CO₃)₃ from our own calculations and solid LaS₂ from the Materials Project. Where the energy is below zero, the defect would form until it had moved the Fermi level.", "At a charge of +1, 0 and −1 at least one starting structure didn't settle, or rearranged the whole cell, and is left out. It didn't settle on every site, so a lower one may have been missed. Much of the conduction-band bottom lies on La, whose 4f levels r²SCAN misplaces, so the defect's levels are less sure than usual. Not every starting structure settled in the search for a distortion that traps an electron at a charge of +1, so a lower state at a charge of 0 may have been missed.", "These further numbers aren't settled. States at a charge of +1, 0 and −1 aren't counted, since the whole cell rearranged. If they are counted, then by r²SCAN's own states, at +3, +2, +1, 0 and −1, (+3/+1) lies 1.22 eV above the valence-band top, (+1/−1) lies 2.32 eV above the valence-band top, the metastable (+1/0) lies 2.32 eV above the valence-band top and the uncounted state at a charge of 0 misses being stable by 0.00 eV. A rearranged cell's energy may include the 0.46 eV that the perfect supercell gains too. The formation energy in mid-gap is then 0.62 eV, under the conditions of growth that favour the defect most. At a charge of 0 the search for a trapped electron found one that is bound by 3.60 eV, but its level reached the gap's other edge, where this method can't follow it. The distortion that traps the electron costs 1.42 eV, so that its light would peak at 1.82 eV.", "No charge more positive than +3 was calculated, though it may reach one, so a level may be missing, and the formation energy too high. Only the nearest neighbours are listed, so longer bonds may be left out."]}, "run_times": {"this_property": ["Our DFT code, r²SCAN single point (18 atoms, 80 k-points): 11 s on 4 vCPUs (AMD EPYC).", "Our DFT code, HSE06 single point with band energies (18 atoms, 36 k-points, bands at 2 k-points): 55 s on 16 vCPUs (AMD EPYC).", "Our DFT code, r²SCAN single point with band energies (18 atoms, 96 k-points, bands at 4 k-points): 11 s on 4 vCPUs (AMD EPYC).", "Our DFT code, r²SCAN DFPT Γ-point phonons, permittivity and Born charges with their ground state (18 atoms, 80 k-points, further k-points of its own for the field's response): 50 s on 16 vCPUs (AMD EPYC).", "pydefect, finite-size charge corrections, 31 runs: 2 to 4 s each on 4 vCPUs, summing to 85 s.", "Its runs, timed or not, include those on the perfect crystal, and any on an element, but not those behind its hull of competing phases."]}}